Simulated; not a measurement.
{"formula": "Rb3Na2I3Cl2", "space_group": "I4/mmm", "property": "refractive index and optical absorption", "method": {"name": "r²SCAN+rVV10 by independent particles, moved to HSE06's gap, without excitons, local fields, phonons or spin–orbit coupling", "program": "dft", "known_error": "In our tests on 54 crystals with direct gaps over 1.2 eV, it missed the refractive index measured below the gap by 3% on average, while Abbe numbers were about a quarter too high, and absorption near the edge was often only half the measured."}, "notes": ["The onsets rest on HSE06's gap, which is too narrow in such halides, and leave out excitons, which lower a real edge and so take back part of that error. In our tests on five, that gap lay from 1.5 eV under the measured edge of absorption to 0.3 above it.", "The remaining notes are on the crystal's structure and ground state.", "The gap of a halide in r²SCAN+rVV10 is typically 25 to 35% too narrow, by our tests.", "With spin–orbit coupling a gap in r²SCAN+rVV10 is usually too narrow, so it needn't be nearer the real one than the gap without."], "caution": "Some of these results are doubtful; see the notes after them.", "values": {"refractive_index_at_long_wavelengths": 1.66, "electronic_permittivity": 2.74, "refractive_index_at_589_nm": 1.69, "birefringence_at_long_wavelengths": 0.006, "birefringence_at_589_nm": 0.006, "abbe_number": 28, "onset_of_direct_absorption_at_1_per_μm_eV": 4.79, "onset_above_band_gap_eV": 0.05, "onset_of_direct_absorption_at_10_per_μm_eV": 5.68, "direct_absorption_at_589_nm_per_μm": 0, "efficiency_of_an_ideal_solar_cell_0.5_μm_thick_by_direct_absorption_percent": 0.0}, "structure": {"cell": {"a": 5.165, "c": 29.855}, "sites": [["Rb", "2a", 0, 0, 0], ["Rb", "4e", 0, 0, 0.3806], ["Na", "4d", 0, 0.5, 0.25], ["I", "2b", 0, 0, 0.5], ["I", "4e", 0, 0, 0.1272], ["Cl", "4e", 0, 0, 0.2742]], "relaxed_in": "r²SCAN+rVV10", "starting_structure": "a calculated one from the Alexandria database"}, "ground_state": {"method": "r²SCAN+rVV10", "program": "dft", "energy_above_hull_meV_per_atom": 63, "magnetic_order": "none"}, "notes_on_the_results": {"notes": ["Every transition is moved up by 0.50 eV, which makes the least direct gap 4.75 eV, as in HSE06. That is also its band gap, to within 0.02 eV.", "The transition across r²SCAN+rVV10's least direct gap, at Γ, is allowed: its Kane energy 2|p|²/m is 3.01 eV, as a mean over polarisations (4.5 across c and 0.00 along c). That is summed over the 4 transitions within about 0.03 eV of the lowest. Another strong transition lies only 0.08 eV higher, and isn't counted.", "The polarisations' onsets lie close together: their spread, from where one reaches 1 per μm to where all do, is 0.07 eV.", "Up to 12 eV, the mean ε₂, smoothed by 0.1 eV, has peaks of 4.4 at 7.1 eV and 4.7 at 8.7 eV.", "Spin–orbit coupling, which is left out, narrows the least direct gap by 0.33 eV, and may move the onsets by as much."]}, "run_times": {"this_property": ["HSE06 single point with band energies (10 atoms, 25 k-points, bands at 4 k-points): 27 s on 16 vCPUs (Intel Xeon).", "r²SCAN+rVV10 single point with independent-particle optics (10 atoms, 49 k-points, 122 bands, k·p interpolation between the k-points): 83 s on 4 vCPUs (Intel Xeon).", "r²SCAN+rVV10 single point with independent-particle optics (10 atoms, 49 k-points, 1 k-point for the optics, 31 empty bands): 47 s on 4 vCPUs (Intel Xeon).", "Together these used 16 vCPU-minutes."]}}